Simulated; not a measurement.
{"formula": "K3BrF2", "space_group": "Immm", "property": "spin–orbit splittings at the band edges", "method": {"name": "r²SCAN with spin–orbit coupling", "program": "dft", "known_error": "In our tests on 11 semiconductors with no atom heavier than tellurium, r²SCAN's split-off energies were typically 5% under the measured ones (in Carrier and Wei, arXiv:cond-mat/0403409), while its gaps are usually too narrow, and its spin splittings have had only one test against measurement (Sakano et al., arXiv:1205.3005)."}, "notes": ["The bands, and so the gap, were made self-consistent with spin–orbit coupling, with no atom moved.", "The crystal has an inversion, which with time reversal keeps every level twofold, so no band's spins are split.", "The remaining notes are on the crystal's structure and ground state.", "The gap of a halide in r²SCAN+rVV10 is typically 25 to 35% too narrow, by our tests."], "caution": "Some of these results are doubtful; see the notes after them.", "structure": {"cell": {"a": 4.262, "b": 5.201, "c": 13.304}, "sites": [["K", "2a", 0, 0, 0], ["K", "4j", 0.5, 0, 0.2976], ["Br", "2c", 0.5, 0.5, 0], ["F", "4i", 0, 0, 0.1902]], "relaxed_in": "r²SCAN+rVV10", "starting_structure": "a calculated one from the Alexandria database"}, "values": {"r²SCAN_gap_without_the_coupling_eV": 5.39, "r²SCAN_gap_with_the_coupling_eV": 5.32, "valence_top_at": "Γ", "conduction_bottom_at": "Γ", "valence_spin_splitting_meV": 0, "valence_spin_splitting_coefficient_α_eV_Å": 0, "conduction_spin_splitting_meV": 0, "conduction_spin_splitting_coefficient_α_eV_Å": 0}, "ground_state": {"method": "r²SCAN+rVV10", "program": "dft", "energy_above_hull_meV_per_atom": 27, "magnetic_order": "none"}, "notes_on_the_results": {"notes": ["Without the coupling, the valence edge at Γ has three levels within 357 meV. With it, the second pair of levels there lies 297 meV lower than the first, and the third 644 meV lower. The closest fit to one threefold level has a split-off energy of 423 meV. That doesn't count as a value, since levels so far apart may be unrelated, and fit by chance.", "Without the coupling, the conduction edge isn't a threefold level that lies clear of the other bands, so it gets no split-off energy."]}, "run_times": {"this_property": ["r²SCAN single point, 2 runs (6 atoms): 10 s (72 k-points) and 10 s (240 k-points) on 4 vCPUs (Intel Xeon).", "r²SCAN single point with band energies, 2 runs (6 atoms, 72 k-points): 5 s (bands at 4 k-points) and 11 s (bands at 95 k-points) on 4 vCPUs (Intel Xeon).", "r²SCAN+SOC single point with band energies (6 atoms, 72 k-points, with a search for the band edges over many further k-points): 8 s on 16 vCPUs (Intel Xeon).", "Together these used 4.5 vCPU-minutes."]}}